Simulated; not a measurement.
{"formula": "BaTiSi3O9", "space_group": "P-6c2", "property": "the elastic constants, and the bulk, shear and Young's moduli", "method": {"name": "small strains, starting from the crystal as relaxed in revPBE+D3", "program": "our DFT code", "run_in": "revPBE+D3", "as_run": ["Our DFT code strained the relaxed crystal, in revPBE+D3."], "in_general": "The cell is strained slightly along each independent direction, its atoms are relaxed, and the elastic constants are read from the stresses, in the ground state's own method and magnetic order. The moduli are Hill's means for a dense polycrystal at 0 K. They say how a perfect crystal gives at first, and nothing of when it yields or breaks. Our DFT code, VASP or ABINIT gives the forces and stresses, and our own scripts fit the constants to them. Outside our DFT code they also relax the atoms, and they correct VASP's stress for its cutoff."}, "notes": ["Our DFT code strained the relaxed crystal, in revPBE+D3."], "values": {"bulk_modulus_in_GPa": 111, "shear_modulus_in_GPa": 56, "Young's_modulus_in_GPa": 144}, "structure": {"cell": {"a": 6.671, "c": 9.847}, "sites": [["Ba", "2a", 0, 0, 0], ["Ti", "2c", "1/3", "2/3", 0], ["Si", "6k", 0.4472, 0.0443, 0.25], ["O", "6k", 0.4096, 0.2724, 0.25], ["O", "12l", 0.0965, 0.4189, 0.1125]], "relaxed_in": "revPBE+D3", "starting_structure": "a measured one from the Crystallography Open Database"}, "notes_on_the_results": {"notes": ["Elastic constants in GPa (atoms relaxed under strains of about 1%, x along a and y in the plane of a and b): C₁₁ = 180, C₁₂ = 63.3, C₁₃ = 77.5, C₃₃ = 205, C₄₄ = 53.0.", "A polycrystal, by Hill's mean: bulk modulus 111 GPa, shear modulus 55.9 GPa, Young's modulus 144 GPa, Poisson's ratio 0.28."]}, "run_times": {"this_calculation": ["Our DFT code, revPBE+D3 relaxation in a fixed cell for the elastic constants, 5 runs (28 atoms, 75 k-points): from 11 s (5 steps) to 25 s (7 steps) on 16 vCPUs (AMD EPYC), summing to 95 s."]}}